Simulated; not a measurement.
{"formula": "SrCaSn2O6", "space_group": "Pmn2_1", "property": "pair of antisites", "of": {"defect": "Ca and Sr on each other's sites", "charge": 0}, "method": {"name": "r²SCAN supercell, relaxed in a fixed cell", "program": "dft", "known_error": "It wasn't checked against measurement; in our tests larger cells changed it by up to 0.52 eV, and may change it by more where the two atoms aren't neighbours or leave their sites."}, "notes": ["Two nearby atoms of unlike elements, from among Ca, Sn and Sr, were exchanged in a supercell of 80 atoms that repeats every 11.2 Å, and all atoms were relaxed in the fixed cell.", "Only the neutral defect was calculated, though in a crystal with a gap a charged one may cost less.", "The values leave out spin–orbit coupling.", "The remaining notes are on the crystal's structure and ground state.", "The gap in r²SCAN is typically 20 to 30% too narrow, by our tests."], "structure": {"cell": {"a": 7.989, "b": 5.718, "c": 5.622}, "sites": [["Sr", "2a", 0, 0.218, 0], ["Ca", "2a", 0, 0.698, 0.4785], ["Sn", "4b", 0.2493, 0.7526, 0.9925], ["O", "2a", 0, 0.2821, 0.5675], ["O", "2a", 0, 0.7719, 0.8938], ["O", "4b", 0.2009, 0.9524, 0.2926], ["O", "4b", 0.2068, 0.4676, 0.2087]], "relaxed_in": "r²SCAN", "starting_structure": "a calculated one from the Open Quantum Materials Database"}, "values": {"energy_to_exchange_two_nearby_atoms_eV": 0.06}, "ground_state": {"method": "r²SCAN", "program": "dft", "energy_above_hull_meV_per_atom": 10, "magnetic_order": "none"}, "notes_on_the_results": {"notes": ["The cheapest pair is Ca–Sr (4.01 Å), whose exchange takes 0.06 eV.", "The mean distance to the atoms that were nearest to each site goes from 2.47 to 2.56 Å with Sr on Ca's site (6 O, which end at 2.46 to 2.70 Å) and from 2.51 to 2.41 Å with Ca on Sr's site (4 O).", "The crystal's gap in r²SCAN is 2.91 eV, and the swap leaves no level deep in it, and no free electrons or holes.", "A learned potential (PET-OMat) gave DFT its first guesses, and found no other low minimum by pushing the atoms around this pair, leaving aside any in which it goes back. Also relaxed: Ca–Sr (3.84 Å), at the same energy; Ca–Sr (4.18 Å), at the same energy; Ca–Sr (4.02 Å), 0.01 eV higher. Further pairs were relaxed only with that potential, which puts Ca–Sn (3.26 Å), Ca–Sn (3.40 Å), Ca–Sn (3.73 Å) and 5 more higher, though it can misrank them."]}, "run_times": {"this_property": ["The learned potential PET-OMat, relaxations of a supercell with an antisite pair (80 atoms, 12 defect positions): 43 s on 16 vCPUs (Intel Xeon).", "r²SCAN relaxation in a fixed cell, 5 runs (80 atoms, 8 k-points): from 15 s to 30 s (both of those: 4 steps) on 16 vCPUs, summing to 1.9 min.", "r²SCAN single point, 12 runs (80 atoms): from 21 s to 48 s (both of those: 8 k-points, spin-polarised) on 16 vCPUs (AMD EPYC), summing to 6.5 min.", "r²SCAN single point, 2 runs (20 atoms): 16 s (32 k-points) and 18 s (64 k-points) on 4 vCPUs (AMD EPYC).", "Together these used 2.4 vCPU-hours.", "Its runs, timed or not, include those on the perfect crystal."]}}